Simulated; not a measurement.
{"formula": "Fe2P2O7", "space_group": "P-1", "property": "refractive index and optical absorption", "method": {"name": "r²SCAN+U by independent particles, moved to HSE06's gap, without excitons, local fields, phonons or spin–orbit coupling", "program": "dft", "known_error": "We have no test on magnets, and in our tests on 54 other crystals with direct gaps over 1.2 eV, it missed the refractive index measured below the gap by 3% on average."}, "notes": ["In a magnet one shift for all transitions is crude, and those within an ion's own shell, which colour many such crystals, are missing.", "The onsets share the error of HSE06's gap. In our tests on 44 magnetic insulators of 3d metals, HSE06 missed the measured gap, mostly an edge of absorption, by 0.7 eV on average, and was usually too wide.", "The remaining notes are on the crystal's structure and ground state.", "In our tests on oxides, the gap in r²SCAN with a U missed measured ones by 0.5 eV on average, and was about as often too wide as too narrow.", "r²SCAN+U can choose the wrong magnetic order, or give one to a crystal that really has none."], "structure": {"cell": {"a": 4.503, "b": 5.253, "c": 5.525, "alpha": 103.7, "beta": 97.93, "gamma": 99.09}, "sites": [["Fe", "2i", 0.4826, 0.318, 0.6991], ["P", "2i", 0.0914, 0.784, 0.7868], ["O", "1a", 0, 0, 0], ["O", "2i", 0.2126, 0.3812, 0.3699], ["O", "2i", 0.2757, 0.9351, 0.6355], ["O", "2i", 0.2786, 0.6223, 0.9195]], "relaxed_in": "r²SCAN+U (U = 2.5 eV on Fe)", "starting_structure": "a measured one from the Crystallography Open Database"}, "values": {"refractive_index_at_long_wavelengths": 1.72, "electronic_permittivity": 2.98, "refractive_index_at_589_nm": 1.74, "refractive_index_at_589_nm_by_polarisation": {"at 34° from a": 1.73, "at 38° from c": 1.75, "at 25° from b": 1.76}, "birefringence_at_long_wavelengths": 0.029, "birefringence_at_589_nm": 0.032, "abbe_number": 55, "onset_of_direct_absorption_at_1_per_μm_eV": 4.27, "onset_above_band_gap_eV": 0.06, "onset_of_direct_absorption_at_10_per_μm_eV": 6.51, "direct_absorption_at_589_nm_per_μm": 0, "efficiency_of_an_ideal_solar_cell_0.5_μm_thick_by_direct_absorption_percent": 0.0}, "ground_state": {"method": "r²SCAN+U", "program": "dft", "energy_above_hull_meV_per_atom": 0, "magnetic_order": "antiferromagnetic"}, "notes_on_the_results": {"notes": ["Every transition is moved up by 0.70 eV, which makes the least direct gap 4.24 eV, as in HSE06. The band gap in HSE06 is 4.21 eV, and without phonons nothing is absorbed between the two.", "The transition across r²SCAN+U's least direct gap is forbidden or nearly so: its Kane energy 2|p|²/m is under 0.01 eV. No transition at that point up to 3.0 eV higher has a mean Kane energy of 1 eV.", "Some polarisation reaches 1 per μm at 4.24 eV, and each has done so by 4.72 eV. But they don't all reach it at once until 5.91 eV."]}, "run_times": {"this_property": ["HSE06 single point with band energies (22 atoms, 24 k-points, bands at 7 k-points, spin-polarised): 4.7 min on 16 vCPUs (AMD EPYC).", "r²SCAN+U single point with independent-particle optics, 2 runs (22 atoms, 180 k-points, spin-polarised): 51 s (1 k-point for the optics, 56 empty bands) and 11 min (78 empty bands) on 16 vCPUs (AMD EPYC).", "Together these used 4.3 vCPU-hours."]}}